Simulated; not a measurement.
{"formula": "SrMgAu2", "space_group": "R-3m", "property": "Mössbauer parameters", "of": {"nucleus": "197Au"}, "method": {"name": "r²SCAN", "program": "dft", "known_error": "Those of linear gold(I) were 11 to 38% too small, and those of square-planar gold(III) up to 1.9 mm/s off, most of all where the measured one is near zero."}, "notes": ["Spin–orbit coupling is left out, which can move the gradients at and beside Au. In our tests it moved some heavy elements' by next to nothing, and Bi's in Bi₂Se₃ by over half.", "The line was fitted to shifts from −1.47 to +2.45 mm/s, so one outside that range may be further off."], "caution": "The crystal's structure or ground state is in some doubt; see the notes after the results.", "structure": {"cell": {"a": 4.666, "c": 15.771}, "sites": [["Sr", "3a", 0, 0, 0], ["Mg", "3b", 0, 0, 0.5], ["Au", "6c", 0, 0, 0.2058]], "relaxed_in": "r²SCAN", "starting_structure": "a calculated one from the Alexandria database"}, "values": {"sites": {"Au": {"isomer_shift_mm_per_s": null, "quadrupole_splitting_mm_per_s": 1.94, "Vzz_1e21_V_per_m2": 18.3, "asymmetry": 0, "Vzz_axis": "along c"}}}, "ground_state": {"method": "r²SCAN", "program": "dft", "energy_above_hull_meV_per_atom": 17, "magnetic_order": "none"}, "notes_on_the_results": {"notes": ["The parameters are for atoms at rest. Velocities are for the γ ray of 77.3 keV. The splitting has the sign of eQVzz, for the ground level's tabulated quadrupole moment Q of +547 mb (Stone, IAEA, INDC(NDS)-0833, 2021).", "At Au the isomer shift comes out as +5.50 mm/s.", "By Löwdin's projections in the DFT code, Au's d orbitals hold 9.77 electrons, and dxy + dx²−y² − (dxz + dyz)/2 − dz² is −0.01, with z along the axis of Vzz. These counts move charge from anions to cations, so they compare only between sites with like neighbours, and to about 0.03 electron. A positive imbalance makes Vzz more positive, but uneven p orbitals, which aren't counted, often outweigh it.", "The isomer shift is against a source in Pt, from the density at the nucleus by a straight line that is fitted to the measured shifts of 12 sites. It misses those by nearly a fifth of their range, so the shift isn't given as a value.", "The remaining notes are on the crystal's structure and ground state.", "The crystal lies 17 meV per atom above another structure of this formula, one built by analogy with a form of SrAu₂Cd, in space group Pnma."]}, "run_times": {"this_property": ["r²SCAN single point with electric field gradients (4 atoms, 12,348 k-points): 80 s on 4 vCPUs (Intel Xeon).", "r²SCAN single point with electric field gradients on a coarser k-mesh as a check (4 atoms, 5,324 k-points): 40 s on 4 vCPUs (Intel Xeon).", "r²SCAN single point (4 atoms, 2,560 k-points): 23 s on 4 vCPUs (AMD EPYC).", "Together these used 9.5 vCPU-minutes."]}}